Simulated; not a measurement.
{"property": "migration barrier, by several methods", "host": "BAs", "host_structure": "zinc-blende", "defect": "interstitial V", "charge": 0, "unpaired_electrons": 1, "definition": "The highest point of the lowest path that was found on which the guest can travel without end in at least one direction, counted from the defect's lowest form (a form is a relaxed local minimum), at a fixed charge and spin. As for diffusion in equilibrium, the path needn't pass through that form, though a guest that starts there has to get out of it first. The guest may take a host atom's site while that atom stays beside it (within 3.3 Å for the lowest form, unless the path has a lower one, and about 4.7 Å on the way, or 0.3 Å more in the larger cell). It leaves out the energy to form the defect, and any trapping at others. That path is r²SCAN's, for travel in all three dimensions. A rough first look in r²SCAN tried the charges +4, +3, +2, +1 and 0. This one was taken as the lowest of those over part of the gap. It needn't be the stable one at a given Fermi level.", "in_every_method": "The structures are r²SCAN's, in fixed supercells on the host's r²SCAN lattice, and the other methods' values are at those. A method shares the doubts of those that it builds on. There is no zero-point, thermal or spin–orbit term, and the two functionals have no added dispersion term. The number of unpaired electrons is held.", "check_against_measurements": "Only the two functionals were set against measurements of anything like this defect. The search can miss a lower form or path, which no later method would mend, and a measured barrier can include trapping or be along a harder direction.", "methods": [{"method": "r²SCAN", "program": "dft", "how": "Plane-wave PAW DFT, on the host's r²SCAN lattice, with the supercell fixed and all atoms free. Forms were relaxed from many starts and joined by climbing-image elastic bands, in r²SCAN at 420 eV, in 64 sites with 2×2×2 k-points. The search then went on from its low forms and hops in 216 sites with one mean-value k-point. In all it took 135 relaxations and 68 bands in r²SCAN. r²SCAN's barrier is from single points on the deciding structures, at 520 eV with 2×2×2 k-points. Those runs were made earlier, and aren't among the times below.", "known_error": "It missed 10 loosely measured barriers of interstitials, most in nitrides, by 0.43 eV on average (at worst 1.15 too low).", "doubts": ["Some of these results are doubtful; see the notes after them."], "barrier_eV": 3.06, "notes_on_the_results": {"doubts": ["If the spin changes on the way, to 3 unpaired electrons, the barrier in r²SCAN could be as low as 2.75 eV. The crossing between the spins wasn't calculated.", "If the spin changes on the way, to 3 unpaired electrons, the barrier in HSE06 could be as low as 2.60 eV. The crossing between the spins wasn't calculated. That was in the earlier runs, in which HSE06 also relaxed the structures."]}}, {"method": "HSE06", "program": "dft", "how": "r²SCAN's value, plus the change from r²SCAN to HSE06 in self-consistent single points, in 64 sites at 520 eV with 2×2×2 k-points.", "known_error": "With its own structures it did about as well as r²SCAN on those.", "barrier_eV": 3.06}, {"method": "RPA+ on r²SCAN's orbitals", "program": "dft", "how": "r²SCAN's value, plus the change from r²SCAN to exact exchange with random-phase correlation and a local short-range correction, evaluated once on r²SCAN's orbitals. That is for the whole cell of 64 sites at 500 eV, without the cores' correlation, at the one k-point (½, ½, 0).", "known_error": "It wasn't checked on this sort of defect, and was no nearer than r²SCAN to other guests' measured barriers. Another k-point moved its change by up to 0.24 eV in a test with a small gap, and by 0.03 or less in four others.", "barrier_eV": 3.28, "each_run_with_its_scf": ["17.6 minutes on 32 vCPUs, with 23 GiB", "19.7 minutes on 32 vCPUs, with 22 GiB"]}, {"method": "RPA+ on HSE06's orbitals", "program": "dft", "how": "HSE06's value, plus the change from HSE06 to exact exchange with random-phase correlation and a local short-range correction, evaluated once on HSE06's orbitals. That is for the whole cell of 64 sites at 500 eV, without the cores' correlation, at the one k-point (½, ½, 0).", "known_error": "It wasn't checked on this sort of defect, and was no nearer than r²SCAN to other guests' measured barriers. Other k-points moved its change by up to 0.05 eV in five hops in Si and Ge.", "barrier_eV": 3.29, "each_run_with_its_scf": ["45.2 minutes on 32 vCPUs, with 28 GiB", "23.4 minutes on 32 vCPUs, with 28 GiB"]}, {"method": "CCSD(T) embedded in RPA+", "program": "dft", "how": "The value in RPA+ on HSE06's orbitals, plus the change when coupled cluster with singles, doubles and perturbative triples replaces it for a region around the defect, in the same cell and at the same k-point. It keeps about 8 to 11 virtual natural orbitals for each occupied one, with an MP2 correction for more. The rest of the crystal stays in RPA+.", "known_error": "It wasn't checked on this sort of defect, and was no nearer than r²SCAN to other guests' measured barriers. A larger region or more virtual orbitals moved it by up to 0.03 eV in five simple closed-shell hops.", "why_null": "It wasn't run, since a region of whole shells, with all the nearest neighbours of the atoms that change, would have over about 33 occupied orbitals, the limit that was set for these machines' memory.", "barrier_eV": null}], "structures": {"about": "r²SCAN's places in the smaller cell, in Å, of the atoms near the change, at the minimum and then at the saddle, where like atoms are paired by nearness. The saddle needn't lie beside the minimum, so the arrows needn't show a single hop, and an atom's periodic image may be nearer to the guest than the place that is shown.", "unit_cell_ang": [[4.784, 0.0, 0.0], [0.0, 4.784, 0.0], [0.0, 0.0, 4.784]], "supercell_ang": [[0.0, 0.0, 9.568], [9.568, 0.0, 0.0], [0.0, 9.568, 0.0]], "atoms": ["V 0.00 0.00 0.00 → 0.60 -0.80 0.85", "B -1.18 -1.21 1.22 → -1.32 -1.28 1.12", "B 1.22 -1.22 -1.18 → 1.14 -1.30 -1.28", "B 1.22 1.18 1.22 → 1.22 1.32 1.25", "B -1.28 1.27 -1.27 → -1.19 1.19 -1.19", "As 0.00 0.01 2.52 → 0.07 0.27 2.73", "As -0.01 -2.52 -0.01 → -0.02 -2.70 -0.24", "As 2.52 0.01 0.00 → 2.55 0.09 -0.01", "As -0.05 2.49 -0.05 → -0.01 2.42 0.00", "As -0.05 0.05 -2.49 → -0.01 -0.01 -2.41", "As -2.49 0.05 -0.05 → -2.42 0.00 -0.02", "As 2.39 -2.39 2.39 → 2.36 -2.34 2.35", "B 1.21 -1.21 3.61 → 1.20 -1.15 3.67", "B 1.21 -3.61 1.21 → 1.18 -3.63 1.15", "B 3.61 -1.21 1.21 → 3.64 -1.17 1.19"]}, "run_times": ["r²SCAN single point, in the DFT code, 2 runs (65 atoms): 33 to 49 s each on 16 vCPUs (AMD EPYC).", "HSE06 single point, in the DFT code, 2 runs (65 atoms): 217 to 344 s each on 16 vCPUs (AMD EPYC).", "RPA+ single point on r²SCAN's orbitals, in the DFT code, 2 runs (65 atoms): 1,056 to 1,181 s each on 32 vCPUs (AMD EPYC, Intel Xeon).", "RPA+ single point on HSE06's orbitals, in the DFT code, 2 runs (65 atoms): 1,408 to 2,716 s each on 32 vCPUs (AMD EPYC, Intel Xeon)."]}